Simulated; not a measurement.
{"formula": "BaO6H4", "space_group": "P1", "property": "band gap", "method": {"name": "HSE06, without phonons or spin–orbit coupling, but for the values that name the coupling", "program": "dft", "known_error": "In our tests on crystals other than halides to which it gave 4 to 6 eV, HSE06 missed 14 measured band gaps by 0.4 eV on average, nearly always too narrow, and 28 edges of absorption by as much, either way."}, "notes": ["Coordinates of k are in the reciprocal axes of the conventional cell."], "values": {"band_gap_eV": 5.16, "gap_type": "indirect", "valence_top_at": "zone-boundary point k = (0.5, 0, −0.5)", "conduction_bottom_at": "zone-boundary point k = (0.5, −0.5, 0)", "least_direct_gap_eV": 5.25, "least_direct_gap_at": "zone-boundary point k = (0.5, −0.5, 0)", "band_gap_with_spin_orbit_eV": 5.15}, "structure": {"cell": {"a": 6.02, "b": 6.046, "c": 6.521, "alpha": 94.66, "beta": 89.59, "gamma": 99.31}, "sites": [["Ba", "1a", 0, 0, 0], ["Ba", "1a", 0.2749, 0.6041, 0.4462], ["O", "1a", 0.0725, 0.5544, 0.0595], ["O", "1a", 0.2215, 0.2544, 0.707], ["O", "1a", 0.1897, 0.0245, 0.3689], ["O", "1a", 0.3603, 0.1794, 0.2654], ["O", "1a", 0.3915, 0.8157, 0.8564], ["O", "1a", 0.5659, 0.9911, 0.7908], ["O", "1a", 0.6157, 0.6966, 0.1487], ["O", "1a", 0.667, 0.8982, 0.2934], ["O", "1a", 0.699, 0.5645, 0.6032], ["O", "1a", 0.8635, 0.7715, 0.5906], ["O", "1a", 0.9005, 0.4281, 0.1833], ["O", "1a", 1.005, 0.3358, 0.732], ["H", "1a", 0.0433, 0.4589, 0.902], ["H", "1a", 0.1967, 0.1477, 0.5722], ["H", "1a", 0.4725, 0.7571, 0.9741], ["H", "1a", 0.4913, 0.1018, 0.2703], ["H", "1a", 0.6663, 0.9054, 0.7039], ["H", "1a", 0.7767, 0.5249, 0.1799], ["H", "1a", 0.7639, 0.8492, 0.4094], ["H", "1a", 0.7969, 0.4527, 0.6219]], "relaxed_in": "r²SCAN", "starting_structure": "a calculated one from the Materials Project"}, "ground_state": {"method": "r²SCAN", "program": "dft", "energy_above_hull_meV_per_atom": 218, "band_gap_eV": 3.6, "magnetic_order": "none"}, "notes_on_the_results": {"notes": ["The gap with spin–orbit coupling is HSE06's, less the 0.01 eV that the coupling takes from the gap in r²SCAN on this structure.", "The remaining notes are on the crystal's structure and ground state.", "Another structure of this formula, one from the Materials Project in space group C2/c, lies 88 meV per atom below the crystal."]}, "run_times": {"this_property": ["HSE06 single point with band energies (22 atoms, 3×3×3 k-mesh, bands at 8 k-points): 13 s on 16 vCPUs (AMD EPYC).", "r²SCAN+SOC single point with band energies (22 atoms, 48 k-points, with a search for the band edges over many further k-points): 59 s on 16 vCPUs (Intel Xeon).", "Together these used 19 vCPU-minutes.", "Of these, the runs added for a study of the band edges with spin–orbit coupling (methods run: r²SCAN+SOC) used 16 vCPU-minutes.", "A calculation may also rest on runs that weren't added for it."]}}